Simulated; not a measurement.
{"step": "SiH2Br* → SiH2* + Br*", "face": "C54-TiSi₂(111)", "about": "Part of a network of reactions for the thermal atomic layer deposition of TiSi2 on itself. The slab was cut from the crystal at rev-vdW-DF2's lattice (a = 4.805, b = 8.267, c = 8.541 Å), and is 6.9 Å thick, with its lowest 42% of atoms held and Si outermost. In rev-vdW-DF2 it had the lowest surface energy of 26 endings of 9 low-index faces that aren't polar, each in its smallest cell, at chemical potentials midway between those of the film's equilibria with its two neighbouring solids. In rev-vdW-DF2's tests of this slab with Cl, CO and an adatom, a finer k-mesh than the energies' moved an energy of adsorption by up to 0.01 eV (1.1%), a wider cell (where the site was the same) by 0.006 eV (0.5%), and more held layers by 0.04 eV (3.5%), where the percentages are of those energies' mean size. The film is taken to be this form of the crystal, though it may grow in another, or be amorphous.", "method": "Plane-wave PAW DFT in our DFT code. rev-vdW-DF2 made the structures and vibrations, from starts that learned potentials proposed, and r²SCAN+rVV10, optB88-vdW and RPBE are single points on those structures. optB88-vdW is close kin to rev-vdW-DF2, so their agreement shows little, and RPBE has no dispersion, so it binds large fragments too weakly. A star marks what is adsorbed. Each fragment is alone in its cell on a clean face, where a film that grows is crowded and rough. Energies are electronic, with no zero-point energy unless they say so. The slab is Ti24Si48, with its lowest 30 atoms held, in a cell of 1.36 nm² by 22.5 Å, with a dipole correction. Its k-mesh is 2×2 shifted for structures and 3×3 for energies, which are extrapolated from a Gaussian smearing of 0.2 eV. Each energy had a search for lower electronic states. rev-vdW-DF2's also tested for a magnet, and the other methods have spin only where it found one. Wavenumbers are with the slab held still, so by the reduced mass the stretch of a bond to one of its atoms is too low, by up to about half where that atom is much the lighter. Reactants and products are each at their lowest found, and apart, from runs that aren't among those timed here. Atoms count as bonded within 1.22 times the sum of their covalent radii plus 0.1 Å, and hollows of different stacking aren't told apart.", "search": "The learned potential PET-MAD began 18 scans and 40 guesses with the bonds half made, and refined the lowest, which it also tried at 24 other places. Another learned potential climbed from 32 copies of the lowest tops. DFT tried 2 of the lowest paths, and a lower one may exist. Moves between sites and conformers are taken to be faster than the step. One calculator jumped between all these structures, which is the likely cause of any warning on its trajectory's energy.", "known_errors": ["Against 15 barriers of small molecules on Ru, Rh, Ir and NiAl, derived from measurements (three are those of functionals that match molecular beams, one of them RPBE), the mean absolute error was 0.41 eV (46% of the mean size) in rev-vdW-DF2, 0.50 (55%) in r²SCAN+rVV10, 0.35 (39%) in optB88-vdW and 0.16 (18%) in RPBE. On average rev-vdW-DF2 put the 7 from the gas 0.56 eV (77%) too low, the 5 splittings on the surface 0.29 eV (31%) too low and the 3 recombinations 0.28 eV (22%) too high. In rev-vdW-DF2, 29 differences between them of over 0.2 eV (0.87 on average) were 58% off, and 86% had the right sign. So rev-vdW-DF2 missed our pass mark (0.2 eV and 25%, with differences under 50% off and 85% right in sign). RPBE met it. Trends between faces are barely tested. No measured case had a halogen, a precursor or a large ligand, or was on Mo or a silicide.", "A random 162 steps were searched again on PET-MAD alone, about three times as hard and from another seed. In rev-vdW-DF2 its top was over 0.1 eV lower (about 14% of a typical barrier) in 24, and that much higher in 11. Only 10 of the lower ones were converged saddles that lead to the products, and those were at most 0.5 eV lower.", "As a test of the program alone, VASP made r²SCAN+rVV10 single points on the same structures for 1099 steps of smaller fragments without spin. Its barriers differed from our DFT code's by a mean 0.004 eV (0.6% of their mean size), and by at most 0.03."], "outcome": "The top is a saddle that was converged on DFT's forces, with a negative curvature along its mode. DFT relaxations from its two sides gave the structures before and after it. Those could stop at 0.05 eV/Å, so either may be a shelf and no true minimum.", "top_above_the_reactants_eV": {"rev-vdW-DF2": 0.09, "r²SCAN+rVV10": 0.09, "optB88-vdW": 0.09, "RPBE": 0.06, "range": "0.03 eV, of values near zero (0.00 eV without RPBE)"}, "reaction_energy_eV": {"rev-vdW-DF2": -0.08, "r²SCAN+rVV10": -0.14, "optB88-vdW": -0.05, "RPBE": -0.03, "range": "0.11 eV, of values near zero (0.09 eV without RPBE)", "signs": "too near zero to tell"}, "rates": {"about": "By transition-state theory, at kT/h over the highest in free energy of the top and the two sides, with no tunnelling, diffusion or count of equivalent paths. Where two fragments meet, a constant is per site, and is to be multiplied by both coverages. The adsorbate's atoms vibrate harmonically on a rigid slab, with imaginary modes and those under 50 cm⁻¹ raised to that, which understates the entropy of what is loosely bound.", "°C": [200, 300, 400], "forward": {"rev-vdW-DF2_zero_point_change_to_the_top_eV": -0.02, "rev-vdW-DF2_prefactor_over_the_top_at_300_°C_per_s": "1.8e+12", "log10_rate_constant_per_s": {"rev-vdW-DF2": [11.5, 11.6, 11.7], "r²SCAN+rVV10": [11.5, 11.6, 11.7], "optB88-vdW": [11.5, 11.7, 11.8], "RPBE": [11.8, 11.9, 12.0], "range": [0.3, 0.3, 0.3], "range_without_RPBE": [0.0, 0.1, 0.1]}}, "backward": {"rev-vdW-DF2_zero_point_change_to_the_top_eV": 0.01, "rev-vdW-DF2_prefactor_over_the_top_at_300_°C_per_s": "1.7e+12", "log10_rate_constant_per_s": {"rev-vdW-DF2": [10.3, 10.6, 10.9], "r²SCAN+rVV10": [9.6, 10.1, 10.4], "optB88-vdW": [10.6, 10.9, 11.1], "RPBE": [11.2, 11.4, 11.5], "range": [1.6, 1.3, 1.1], "range_without_RPBE": [1.0, 0.8, 0.7]}}}, "in_rev-vdW-DF2": {"apart": {"SiH2Br*": "Si to 1 Si and 1 Ti; Br to 1 Si", "Br*": "Br to 1 Si and 1 Ti", "SiH2*": "Si to 2 Si and 1 Ti"}, "along_the_path": {"before": {"eV_against_the_top_on_the_structures_mesh": -0.09, "parting_Si1–Br4_Å": 2.42, "bonded": "Si to 1 Si and 1 Ti; Br to 1 Si"}, "top": {"eV_against_the_top_on_the_structures_mesh": 0.0, "parting_Si1–Br4_Å": 3.13, "bonded": "Si to 1 Si and 1 Ti; Br to 1 Si"}, "after": {"eV_against_the_top_on_the_structures_mesh": -0.17, "parting_Si1–Br4_Å": 4.72, "bonded": "Si to 2 Si and 1 Ti; Br to 1 Si and 1 Ti"}}, "at_the_top": {"bonds_to_the_slab_Å": {"Si1–Si(s)": [2.48], "Si1–Ti(s)": [2.52], "Br4–Si(s)": [2.37]}, "own_bonds_Å": {"Si1–H2": 1.5, "Si1–H3": 1.5}, "bader_charge_e": -0.6, "bader_charges_e": {"Si1": 1.27, "H2": -0.64, "H3": -0.63, "Br4": -0.6}, "work_function_eV": {"clean": 4.68, "with_it": 4.94}, "d_band_centre_of_the_bonded_atoms_when_clean_eV": 1.13, "largest_move_of_a_slab_atom_Å": 0.29, "wavenumbers_cm-1": "28i 33 78 134 166 283 434 469 590 913 2091 2111", "structure_Å": "Si1 0.00 0.00 1.45; H2 0.63 -1.11 2.25; H3 -0.83 0.80 2.41; Br4 1.95 2.23 2.45; Ti(s) 0.07 0.51 -1.01; Si(s) -1.56 -1.31 0.05; Si(s) 1.39 2.46 0.16"}}, "run_times": ["a search for a fragment's poses with the learned potential PET-MAD (76 atoms): 161 s on 16 vCPUs (AMD EPYC).", "a search for a step's saddles with the learned potential PET-MAD (76 atoms): 395 s on 16 vCPUs (AMD EPYC).", "rev-vdW-DF2 search for a saddle and its ends in our DFT code, with the learned potential PET-MAD choosing the steps (76 atoms): 518 s on 16 vCPUs (AMD EPYC).", "rev-vdW-DF2 relaxation of a slab in our DFT code (72 atoms): 25 s on 16 vCPUs (AMD EPYC).", "rev-vdW-DF2 single point on a slab in our DFT code, with a search for lower electronic states, 3 runs (72 to 76 atoms): 15 to 249 s each on 16 vCPUs (AMD EPYC).", "r²SCAN+rVV10 single point on a slab in our DFT code, with a search for lower electronic states, 2 runs (72 to 76 atoms): 68 to 154 s each on 16 vCPUs (AMD EPYC).", "optB88-vdW single point on a slab in our DFT code, with a search for lower electronic states, 2 runs (72 to 76 atoms): 23 to 58 s each on 16 vCPUs (AMD EPYC).", "RPBE single point on a slab in our DFT code, with a search for lower electronic states, 2 runs (72 to 76 atoms): 31 to 41 s each on 16 vCPUs (AMD EPYC).", "searches for saddles and their ends with a learned potential, and not DFT (76 atoms): 15 s on one shared H100.", "rev-vdW-DF2 force constants of an adsorbate by finite differences in our DFT code (76 atoms): 303 s on 16 vCPUs (AMD EPYC)."]}